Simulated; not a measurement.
{"formula": "Nb5CuSn3", "space_group": "P6_3/mcm", "property": "optical response and colour of a metal", "method": {"name": "r²SCAN", "program": "dft", "known_error": "In our tests on 21 metals, its reflectance near 633 nm missed the measured one by 4 percentage points in the median, but by 19 to 28 in copper, TiN and AuAl₂, and in an earlier test by 38 in VN."}, "notes": ["The spectrum is that of independent particles, without local fields or spin–orbit coupling. The free electrons' damping isn't calculated, but taken as 0.1 eV. The transitions between bands are smeared by 0.1 eV, and their lifetimes, which would smooth peaks and dips, are left out.", "A reflectance is a flat surface's at normal incidence, and the colour is that of its mirror reflection in daylight. They and ε are means over polarisations. The film is free-standing and has that mean ε, and the sunlight is AM1.5G. The sphere is far smaller than the wavelength, and a value for a range is a mean over photon energy.", "The lowest plasmon is taken as the first energy at which ε₁ rises through zero with an ε₂ under 2, or under 5 if that zero is sharp. The strongest peak of energy loss can lie far higher. Over 8 eV ε₁ often grazes zero, so the plasmon can be many eV wide, and another zero could have counted. Its energy hasn't been tested against measurement."], "values": {"unscreened_plasma_energy_of_free_electrons_eV": 2.53, "least_unscreened_plasma_energy_over_polarisations_eV": 2.33, "polarisation_of_plasmon_and_onset": "along c", "lowest_plasmon_eV": 17.99, "interband_onset_eV": null, "reflectance_percent": {"450 nm": 46, "550 nm": 51, "633 nm": 53, "650 nm": 53}, "permittivity_at_633_nm": {"ε1": 2.0, "ε2": 20}, "interband_ε2": {"0.5 eV": 72, "0.75 eV": 50, "1 eV": 40, "1.25 eV": 33, "1.5 eV": 25, "2 eV": 20, "3 eV": 15, "5 eV": 10}, "colour_CIELAB": {"L*": 76, "a*": 1, "b*": 5, "C*": 5}, "sunlight_absorbed_by_an_opaque_piece_percent": 44, "daylight_through_a_10_nm_film_percent": 25, "width_of_hyperbolic_range_eV": 0.0, "absorption_of_a_small_sphere_in_water_um2_per_um3": {"400 to 700 nm": 14, "700 to 1350 nm": 5.0}, "mean_interband_ε2_from_800_to_2500_nm": 41}, "structure": {"cell": {"a": 8.265, "c": 5.58}, "sites": [["Nb", "4d", "1/3", "2/3", 0], ["Nb", "6g", 0.2656, 0, 0.25], ["Cu", "2b", 0, 0, 0], ["Sn", "6g", 0.6137, 0, 0.25]], "relaxed_in": "r²SCAN", "starting_structure": "a calculated one from the Open Quantum Materials Database"}, "ground_state": {"method": "r²SCAN", "program": "dft", "energy_above_hull_meV_per_atom": 3, "magnetic_order": "none"}, "notes_on_the_results": {"notes": ["The free electrons' plasma energy is 2.53 eV (2.3 across c and 2.9 along c). The plasmon is given for light polarised along c, where the crystal conducts best. That polarisation's ε₁ first rises through zero at 0.32 eV, but with an ε₂ of 111 that is too damped to count as a plasmon. The lowest zero that is sharp, or has little loss, is the plasmon at 17.99 eV.", "For light polarised along c, the ε₂ of the transitions between bands is already over 1 at 0.3 eV, the lowest energy that is looked at, so no onset is given. A clear window, in which it stays under 1 just above the plasmon, is looked for only where the plasmon lies under 5 eV.", "At 633 nm, by axis, ε is 4.3 + 21i across c and −2.8 + 19i along c. Depending on the polarisation, it reflects 52% across c and 56% along c, a contrast of 4 points.", "The absorption of a small sphere of it in water has no strong, clear peak between 0.5 and 5 eV, but rises to 46 μm² per μm³ by 5 eV. The sphere's plasmon needs ε₁ near −3.5 and a small ε₂.", "From 1.00 eV to 2.48 eV, ε₁ is negative for one polarisation and positive for another, and that is the widest of several such stretches. But to count as hyperbolic it has to be larger in size than ε₂ in both, and no such range is 0.05 eV wide. Within that stretch it comes nearest at 1.77 eV, where ε is 5.2 + 21i across c and −5.2 + 21i along c."]}, "run_times": {"this_property": ["r²SCAN single point with independent-particle optics (18 atoms, 216 k-points, 273 bands, k·p interpolation between the k-points): 3.6 min on 4 vCPUs (AMD EPYC)."]}}